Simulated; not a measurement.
{"series": "dissociative adsorption, as the face changes (reaction: Si₂Cl₆(g) → Si₂Cl₅* + Cl*; crystal: Ge; cover of the other sites: H)", "what_changes": "the face", "about": "These values are gathered from the members' own records, and the series may have further members that aren't given here. A pair of members is compared in the methods that have both. The methods disagree on it if two put it in opposite orders, each by more than any stated margin, and it's otherwise too close to tell if one is within that margin. Signs are counted likewise. A percentage is null where the mean size is within the margin. Agreement between methods doesn't show that they're right.", "quantities": [{"quantity": "the barrier from the lowest earlier minimum on the surface to the saddle, in eV", "methods_and_checks": ["Plane-wave PAW DFT on slabs in the DFT code, with no zero-point terms. A learned potential proposed the structures, r²SCAN+rVV10 converged them, and any other method is a single point on those. This sort of step missed our check against measurements. Against 3 measured activation energies of hydrides' and HCl's sticking on Si(001) and Ge(001), with zero-point terms added and the lowest of our mechanisms for each, r²SCAN+rVV10 was off by 0.33 eV on average (98% of their mean size), and too low in each. On the same structures the error was 0.26 eV (77%) in HSE06-D3(BJ), 0.21 eV (62%) in rev-vdW-DF2, 0.19 eV (57%) in RPBE. An apparent activation energy of sticking is only a rough measure of the saddle's energy from the gas. RPBE has no dispersion term, so can put a state that dispersion binds, as it does a large adsorbed molecule, far too high. The methods' agreement is therefore also counted without it. A value “on a cluster” is a hybrid's on the slab, corrected to the named method on a cluster that is cut from it, and so isn't independent of that hybrid's."], "members": [{"member": "(001)-2×1, at the two atoms of one dimer (bare Ge and bare Ge)", "note": "Its own record lists a doubt.", "r²SCAN+rVV10": 0.27, "HSE06-D3(BJ)": 0.26, "rev-vdW-DF2": 0.29, "RPBE": 0.39, "ωB97M-V on a cluster": 0.31}, {"member": "(110), at two bonded surface atoms (bare Ge and bare Ge)", "r²SCAN+rVV10": 0.51, "HSE06-D3(BJ)": 0.53, "rev-vdW-DF2": 0.57, "RPBE": 0.67, "ωB97M-V on a cluster": 0.58}], "agreement": {"margin": 0.03, "all methods but RPBE and ωB97M-V on a cluster": {"on_each_member's_sign": {"agree": 2, "disagree": 0}, "on_each_pair's_order": {"agree": 1, "disagree": 0}}, "all methods": {"on_each_member's_sign": {"agree": 2, "disagree": 0}, "on_each_pair's_order": {"agree": 1, "disagree": 0}}, "HSE06-D3(BJ) against r²SCAN+rVV10": {"on_each_member's_sign": {"agree": 2, "disagree": 0}, "on_each_pair's_order": {"agree": 1, "disagree": 0}, "mean_difference": 0.005, "mean_absolute_difference_as_percent_of_the_mean_size": 3.8, "mean_absolute_difference_in_changes_between_members_as_percent_of_their_mean_size": 12.5}, "rev-vdW-DF2 against r²SCAN+rVV10": {"on_each_member's_sign": {"agree": 2, "disagree": 0}, "on_each_pair's_order": {"agree": 1, "disagree": 0}, "mean_difference": 0.04, "mean_absolute_difference_as_percent_of_the_mean_size": 10.3, "mean_absolute_difference_in_changes_between_members_as_percent_of_their_mean_size": 16.7}, "RPBE against r²SCAN+rVV10": {"on_each_member's_sign": {"agree": 2, "disagree": 0}, "on_each_pair's_order": {"agree": 1, "disagree": 0}, "mean_difference": 0.14, "mean_absolute_difference_as_percent_of_the_mean_size": 35.9, "mean_absolute_difference_in_changes_between_members_as_percent_of_their_mean_size": 16.7}, "ωB97M-V on a cluster against r²SCAN+rVV10": {"on_each_member's_sign": {"agree": 2, "disagree": 0}, "on_each_pair's_order": {"agree": 1, "disagree": 0}, "mean_difference": 0.055, "mean_absolute_difference_as_percent_of_the_mean_size": 14.1, "mean_absolute_difference_in_changes_between_members_as_percent_of_their_mean_size": 12.5}}}, {"quantity": "the largest rise on the whole way from the reactants to the products, any desorption included, in eV", "methods_and_checks": ["Plane-wave PAW DFT on slabs in the DFT code, with no zero-point terms. A learned potential proposed the structures, r²SCAN+rVV10 converged them, and any other method is a single point on those. This sort of step missed our check against measurements. Against 3 measured activation energies of hydrides' and HCl's sticking on Si(001) and Ge(001), with zero-point terms added and the lowest of our mechanisms for each, r²SCAN+rVV10 was off by 0.33 eV on average (98% of their mean size), and too low in each. On the same structures the error was 0.26 eV (77%) in HSE06-D3(BJ), 0.21 eV (62%) in rev-vdW-DF2, 0.19 eV (57%) in RPBE. An apparent activation energy of sticking is only a rough measure of the saddle's energy from the gas. RPBE has no dispersion term, so can put a state that dispersion binds, as it does a large adsorbed molecule, far too high. The methods' agreement is therefore also counted without it. A value “on a cluster” is a hybrid's on the slab, corrected to the named method on a cluster that is cut from it, and so isn't independent of that hybrid's."], "members": [{"member": "(001)-2×1, at the two atoms of one dimer (bare Ge and bare Ge)", "note": "Its own record lists a doubt.", "r²SCAN+rVV10": 0.27, "HSE06-D3(BJ)": 0.26, "rev-vdW-DF2": 0.29, "RPBE": 0.84, "ωB97M-V on a cluster": 0.31}, {"member": "(110), at two bonded surface atoms (bare Ge and bare Ge)", "r²SCAN+rVV10": 0.51, "HSE06-D3(BJ)": 0.53, "rev-vdW-DF2": 0.57, "RPBE": 1.03, "ωB97M-V on a cluster": 0.58}], "agreement": {"margin": 0.03, "all methods but RPBE and ωB97M-V on a cluster": {"on_each_member's_sign": {"agree": 2, "disagree": 0}, "on_each_pair's_order": {"agree": 1, "disagree": 0}}, "all methods": {"on_each_member's_sign": {"agree": 2, "disagree": 0}, "on_each_pair's_order": {"agree": 1, "disagree": 0}}, "HSE06-D3(BJ) against r²SCAN+rVV10": {"on_each_member's_sign": {"agree": 2, "disagree": 0}, "on_each_pair's_order": {"agree": 1, "disagree": 0}, "mean_difference": 0.005, "mean_absolute_difference_as_percent_of_the_mean_size": 3.8, "mean_absolute_difference_in_changes_between_members_as_percent_of_their_mean_size": 12.5}, "rev-vdW-DF2 against r²SCAN+rVV10": {"on_each_member's_sign": {"agree": 2, "disagree": 0}, "on_each_pair's_order": {"agree": 1, "disagree": 0}, "mean_difference": 0.04, "mean_absolute_difference_as_percent_of_the_mean_size": 10.3, "mean_absolute_difference_in_changes_between_members_as_percent_of_their_mean_size": 16.7}, "RPBE against r²SCAN+rVV10": {"on_each_member's_sign": {"agree": 2, "disagree": 0}, "on_each_pair's_order": {"agree": 1, "disagree": 0}, "mean_difference": 0.545, "mean_absolute_difference_as_percent_of_the_mean_size": 139.7, "mean_absolute_difference_in_changes_between_members_as_percent_of_their_mean_size": 20.8}, "ωB97M-V on a cluster against r²SCAN+rVV10": {"on_each_member's_sign": {"agree": 2, "disagree": 0}, "on_each_pair's_order": {"agree": 1, "disagree": 0}, "mean_difference": 0.055, "mean_absolute_difference_as_percent_of_the_mean_size": 14.1, "mean_absolute_difference_in_changes_between_members_as_percent_of_their_mean_size": 12.5}}}, {"quantity": "the saddle's energy from the gas, in eV", "methods_and_checks": ["Plane-wave PAW DFT on slabs in the DFT code, with no zero-point terms. A learned potential proposed the structures, r²SCAN+rVV10 converged them, and any other method is a single point on those. This sort of step missed our check against measurements. Against 3 measured activation energies of hydrides' and HCl's sticking on Si(001) and Ge(001), with zero-point terms added and the lowest of our mechanisms for each, r²SCAN+rVV10 was off by 0.33 eV on average (98% of their mean size), and too low in each. On the same structures the error was 0.26 eV (77%) in HSE06-D3(BJ), 0.21 eV (62%) in rev-vdW-DF2, 0.19 eV (57%) in RPBE. An apparent activation energy of sticking is only a rough measure of the saddle's energy from the gas. RPBE has no dispersion term, so can put a state that dispersion binds, as it does a large adsorbed molecule, far too high. The methods' agreement is therefore also counted without it. A value “on a cluster” is a hybrid's on the slab, corrected to the named method on a cluster that is cut from it, and so isn't independent of that hybrid's."], "members": [{"member": "(001)-2×1, at the two atoms of one dimer (bare Ge and bare Ge)", "note": "Its own record lists a doubt.", "r²SCAN+rVV10": -0.26, "HSE06-D3(BJ)": -0.51, "rev-vdW-DF2": -0.18, "RPBE": 0.84, "ωB97M-V on a cluster": -0.41}, {"member": "(110), at two bonded surface atoms (bare Ge and bare Ge)", "r²SCAN+rVV10": 0.06, "HSE06-D3(BJ)": -0.13, "rev-vdW-DF2": 0.15, "RPBE": 1.03, "ωB97M-V on a cluster": -0.03}], "agreement": {"margin": 0.03, "all methods but RPBE and ωB97M-V on a cluster": {"on_each_member's_sign": {"agree": 1, "disagree": 1}, "on_each_pair's_order": {"agree": 1, "disagree": 0}}, "all methods": {"on_each_member's_sign": {"agree": 0, "disagree": 2}, "on_each_pair's_order": {"agree": 1, "disagree": 0}}, "HSE06-D3(BJ) against r²SCAN+rVV10": {"on_each_member's_sign": {"agree": 1, "disagree": 1}, "on_each_pair's_order": {"agree": 1, "disagree": 0}, "mean_difference": -0.22, "mean_absolute_difference_as_percent_of_the_mean_size": 137.5, "mean_absolute_difference_in_changes_between_members_as_percent_of_their_mean_size": 18.8}, "rev-vdW-DF2 against r²SCAN+rVV10": {"on_each_member's_sign": {"agree": 2, "disagree": 0}, "on_each_pair's_order": {"agree": 1, "disagree": 0}, "mean_difference": 0.085, "mean_absolute_difference_as_percent_of_the_mean_size": 53.1, "mean_absolute_difference_in_changes_between_members_as_percent_of_their_mean_size": 3.1}, "RPBE against r²SCAN+rVV10": {"on_each_member's_sign": {"agree": 1, "disagree": 1}, "on_each_pair's_order": {"agree": 1, "disagree": 0}, "mean_difference": 1.04, "mean_absolute_difference_as_percent_of_the_mean_size": 646.9, "mean_absolute_difference_in_changes_between_members_as_percent_of_their_mean_size": 40.6}, "ωB97M-V on a cluster against r²SCAN+rVV10": {"on_each_member's_sign": {"agree": 1, "disagree": 0, "too_close_to_tell": 1}, "on_each_pair's_order": {"agree": 1, "disagree": 0}, "mean_difference": -0.12, "mean_absolute_difference_as_percent_of_the_mean_size": 75.0, "mean_absolute_difference_in_changes_between_members_as_percent_of_their_mean_size": 18.7}}}, {"quantity": "the adsorption energy, in eV", "methods_and_checks": ["Plane-wave PAW DFT on slabs in the DFT code, with no zero-point terms. A learned potential proposed the structures, r²SCAN+rVV10 converged them, and any other method is a single point on those. This sort of step missed our check against measurements. Against 3 measured activation energies of hydrides' and HCl's sticking on Si(001) and Ge(001), with zero-point terms added and the lowest of our mechanisms for each, r²SCAN+rVV10 was off by 0.33 eV on average (98% of their mean size), and too low in each. On the same structures the error was 0.26 eV (77%) in HSE06-D3(BJ), 0.21 eV (62%) in rev-vdW-DF2, 0.19 eV (57%) in RPBE. An apparent activation energy of sticking is only a rough measure of the saddle's energy from the gas. RPBE has no dispersion term, so can put a state that dispersion binds, as it does a large adsorbed molecule, far too high. The methods' agreement is therefore also counted without it. A value “on a cluster” is a hybrid's on the slab, corrected to the named method on a cluster that is cut from it, and so isn't independent of that hybrid's."], "members": [{"member": "(001)-2×1, at the two atoms of one dimer (bare Ge and bare Ge)", "note": "Its own record lists a doubt.", "r²SCAN+rVV10": -0.52, "HSE06-D3(BJ)": -0.77, "rev-vdW-DF2": -0.48, "RPBE": 0.45, "ωB97M-V on a cluster": -0.72}, {"member": "(110), at two bonded surface atoms (bare Ge and bare Ge)", "r²SCAN+rVV10": -0.45, "HSE06-D3(BJ)": -0.66, "rev-vdW-DF2": -0.42, "RPBE": 0.36, "ωB97M-V on a cluster": -0.61}], "agreement": {"margin": 0.03, "all methods but RPBE and ωB97M-V on a cluster": {"on_each_member's_sign": {"agree": 2, "disagree": 0}, "on_each_pair's_order": {"agree": 1, "disagree": 0}}, "all methods": {"on_each_member's_sign": {"agree": 0, "disagree": 2}, "on_each_pair's_order": {"agree": 0, "disagree": 1}}, "HSE06-D3(BJ) against r²SCAN+rVV10": {"on_each_member's_sign": {"agree": 2, "disagree": 0}, "on_each_pair's_order": {"agree": 1, "disagree": 0}, "mean_difference": -0.23, "mean_absolute_difference_as_percent_of_the_mean_size": 47.4, "mean_absolute_difference_in_changes_between_members_as_percent_of_their_mean_size": 57.1}, "rev-vdW-DF2 against r²SCAN+rVV10": {"on_each_member's_sign": {"agree": 2, "disagree": 0}, "on_each_pair's_order": {"agree": 1, "disagree": 0}, "mean_difference": 0.035, "mean_absolute_difference_as_percent_of_the_mean_size": 7.2, "mean_absolute_difference_in_changes_between_members_as_percent_of_their_mean_size": 14.3}, "RPBE against r²SCAN+rVV10": {"on_each_member's_sign": {"agree": 0, "disagree": 2}, "on_each_pair's_order": {"agree": 0, "disagree": 1}, "mean_difference": 0.89, "mean_absolute_difference_as_percent_of_the_mean_size": 183.5, "mean_absolute_difference_in_changes_between_members_as_percent_of_their_mean_size": 228.6}, "ωB97M-V on a cluster against r²SCAN+rVV10": {"on_each_member's_sign": {"agree": 2, "disagree": 0}, "on_each_pair's_order": {"agree": 1, "disagree": 0}, "mean_difference": -0.18, "mean_absolute_difference_as_percent_of_the_mean_size": 37.1, "mean_absolute_difference_in_changes_between_members_as_percent_of_their_mean_size": 57.1}}}, {"quantity": "the reaction energy, in eV", "methods_and_checks": ["Plane-wave PAW DFT on slabs in the DFT code, with no zero-point terms. A learned potential proposed the structures, r²SCAN+rVV10 converged them, and any other method is a single point on those. This sort of step missed our check against measurements. Against 3 measured activation energies of hydrides' and HCl's sticking on Si(001) and Ge(001), with zero-point terms added and the lowest of our mechanisms for each, r²SCAN+rVV10 was off by 0.33 eV on average (98% of their mean size), and too low in each. On the same structures the error was 0.26 eV (77%) in HSE06-D3(BJ), 0.21 eV (62%) in rev-vdW-DF2, 0.19 eV (57%) in RPBE. An apparent activation energy of sticking is only a rough measure of the saddle's energy from the gas. RPBE has no dispersion term, so can put a state that dispersion binds, as it does a large adsorbed molecule, far too high. The methods' agreement is therefore also counted without it. A value “on a cluster” is a hybrid's on the slab, corrected to the named method on a cluster that is cut from it, and so isn't independent of that hybrid's."], "members": [{"member": "(001)-2×1, at the two atoms of one dimer (bare Ge and bare Ge)", "note": "Its own record lists a doubt.", "r²SCAN+rVV10": -1.87, "HSE06-D3(BJ)": -2.19, "rev-vdW-DF2": -1.53, "RPBE": -0.39, "ωB97M-V on a cluster": -2.08}, {"member": "(110), at two bonded surface atoms (bare Ge and bare Ge)", "r²SCAN+rVV10": -1.59, "HSE06-D3(BJ)": -1.91, "rev-vdW-DF2": -1.27, "RPBE": -0.08}], "agreement": {"margin": 0.03, "all methods but RPBE and ωB97M-V on a cluster": {"on_each_member's_sign": {"agree": 2, "disagree": 0}, "on_each_pair's_order": {"agree": 1, "disagree": 0}}, "all methods": {"on_each_member's_sign": {"agree": 2, "disagree": 0}, "on_each_pair's_order": {"agree": 1, "disagree": 0}}, "HSE06-D3(BJ) against r²SCAN+rVV10": {"on_each_member's_sign": {"agree": 2, "disagree": 0}, "on_each_pair's_order": {"agree": 1, "disagree": 0}, "mean_difference": -0.32, "mean_absolute_difference_as_percent_of_the_mean_size": 18.5, "mean_absolute_difference_in_changes_between_members_as_percent_of_their_mean_size": 0.0}, "rev-vdW-DF2 against r²SCAN+rVV10": {"on_each_member's_sign": {"agree": 2, "disagree": 0}, "on_each_pair's_order": {"agree": 1, "disagree": 0}, "mean_difference": 0.33, "mean_absolute_difference_as_percent_of_the_mean_size": 19.1, "mean_absolute_difference_in_changes_between_members_as_percent_of_their_mean_size": 7.1}, "RPBE against r²SCAN+rVV10": {"on_each_member's_sign": {"agree": 2, "disagree": 0}, "on_each_pair's_order": {"agree": 1, "disagree": 0}, "mean_difference": 1.5, "mean_absolute_difference_as_percent_of_the_mean_size": 86.4, "mean_absolute_difference_in_changes_between_members_as_percent_of_their_mean_size": 10.7}}}]}